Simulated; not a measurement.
{"kind": "the pinning of a ferroelectric domain wall by a point defect", "material": "AlN", "phase": "wurtzite (P6₃mc), whose non-polar parent has flat hexagonal layers. That phase is assumed, and needn't be the stable one, nor switch in practice", "condition": "a bulk crystal strained across its polar axis, by −2% in both directions, with c relaxed, as in a film", "wall": "180° wall on (10-10), the zigzag inversion boundary IDB*", "defect": "a vacancy of N, with a charge of +1", "site": "at (0.667, 0.333, 0) of the non-polar parent's cell", "method": "Plane-wave PAW DFT at 0 K, with no applied field and no zero-point energy, in our DFT code, whose builds are named with the runs below. The main method is r²SCAN+rVV10, on whose forces the structures were relaxed. The periodic cell has 216 sites and two walls, and is 24 Å long. Its vectors are held at the clean cell's, midway through a step. The defect repeats every 9.1 Å along the wall, one to 92 Å², and every energy is for that area. A uniform background balances its charge, with no correction. Its images make a charged sheet, whose field can attract a wall that is more polarisable than a domain. One wall was put at 4 places, 2.6 Å apart. At each, the defect began on its own site, wherever the switching had carried that, and its diffusion wasn't searched. Deep in a domain the defect lies 7.0 Å or more from either wall. Each time DFT relaxed it, the learned potential PET-MAD then relaxed 11 shaken copies, and DFT tried the lowest other forms that it found, and those from the wall's other places, if any. A wall's stated distance leaves out any slide or lean of under a fifth of a step. At its lowest place, the host's moves and any empty site count from a clean cell whose wall lies only about there, which can shift them by 0.1 Å or more. A climbing elastic band joins each place to the next. It began on the clean wall's path, and on another too where PET-MAD found a lower one from other orders of the moving rows. The wall was held flat, so that all the rows of atoms in one plane reverse together, and PET-MAD proposed the band's steps. A wall that moves row by row meets lower barriers. The values in r²SCAN, PBEsol, LDA and HSE06 are single points on the main method's structures, stretched to each one's own lattice, which tend to agree better than separate relaxations would. Our DFT code's energies are on a shifted 2×2×1 k-mesh, at a cutoff of 540 eV (510 in HSE06). Its search for lower electronic states was on for each of those points. They began as closed shells, and all of the main method's were also tested with spin.", "numerical_checks": "For 55 cases in AlN, GaN and ZnO, a cell of 1.5 or 2 times the area, with longer columns, changed 54 bindings by 0.012 eV on average (7% of their mean size, and 0.15 eV at most, though some under 0.04 eV rose by half or more), and one by 0.22 eV, or 46% (GaN's N vacancy with a charge of +3, which took another form in the wider cell). But the barrier through the defect, less the clean wall's, fell in 46 of the 47 that have one, on average by about 100% of its mean size, and in nine enough to change its sign. For three defects in PbTiO₃, at 2.25 times the area, those two changes were 27% and 87%. For six at HfO₂'s Pbca wall, at twice the area, they were 7% and 104%, and for a charged vacancy the second changed sign. At another of HfO₂'s (010) walls three bindings fell by 8 to 38%, most for a charged vacancy that had held the wall partway through a step. So barriers, and such bindings, hold only for the cell that is named. Other walls of fluorites, and the niobates, hadn't been compared so. In 16 cases VASP's bindings on the same structures differed by 4% on average. Three times as many shaken copies changed none of 15 defects in AlN, HfO₂ and PbTiO₃ by over 1 meV, but shakes can miss a lower form altogether. Only fluorites can have had such starts, and the method says if they did. ", "series": ["The 180° wall on (10-10), the zigzag inversion boundary IDB*, in AlN, a bulk crystal strained across its polar axis, by −2% in both directions, with c relaxed, as in a film, with a defect at (0.667, 0.333, 0) of the non-polar parent's cell, in a supercell of 216 sites, changing the defect", "The 180° wall on (10-10), the zigzag inversion boundary IDB*, in AlN, with a vacancy of N, with a charge of +1, at (0.667, 0.333, 0) of the non-polar parent's cell, changing the biaxial strain"], "lab_check": "No measured barrier or binding energy was found, nor any directly measured wall energy, so those are unchecked. The main method met five of six marks on walls' structure and gap, which were set beforehand. At GaN's (10-10) wall one domain's Ga layers lie 7.5 pm along c from the other's N layers, against a measured 8 ± 1 (7% less), and the wall expands by 4.7 pm, against 0 ± 4, which is the miss (1.7% of the planes' spacing; Labat et al., doi:10.1021/acsnano.5b03857). That plane is lower than (11-20), as is seen. The gap there is unchanged within 0.4%, where luminescence suggests a fall of 0.55% (arXiv:1607.04036). That met its mark only barely, so small changes of a gap shouldn't be trusted. In GaN with 31% Sc, the steps between facing columns are 2% larger for the metals, and 15% smaller for N, than those imaged in a film that its authors modelled at that share (arXiv:2312.08645).", "frame": "The wall lies in the xy plane, with the domain A above it and B below, and a step moves it upwards, so that B grows. From the non-polar parent, A's cations are shifted against its anions towards +x, and B's towards −x, and at a 90° wall both towards +z as well. A row is a line of atoms along x.", "meanings": "The binding energy is how far the lowest of the wall's places lies below the defect deep in the domain that it prefers. It's about zero or negative for a defect that repels the wall. The highest climb is the largest rise from any place to a later one as the wall passes, where steps beyond those calculated are taken to have the clean barrier.", "binding_energy_eV": {"r²SCAN+rVV10": 0.274, "r²SCAN": 0.266, "PBEsol": 0.244, "LDA": 0.255, "HSE06": 0.257}, "energy_deep_in_B_less_that_deep_in_A_eV": {"r²SCAN+rVV10": 0.0, "r²SCAN": 0.0, "PBEsol": 0.0, "LDA": 0.0, "HSE06": 0.0}, "clean_wall's_barrier_eV": {"r²SCAN+rVV10": 3.814, "r²SCAN": 3.798, "PBEsol": 3.561, "LDA": 3.702, "HSE06": 3.769}, "barrier_of_the_step_through_the_defect_upwards_and_downwards_eV": {"r²SCAN+rVV10": [3.25, 3.564], "r²SCAN": [3.243, 3.555], "PBEsol": [3.029, 3.303], "LDA": [3.15, 3.435], "HSE06": [3.23, 3.538]}, "highest_climb_to_pass_the_defect_upwards_and_downwards_eV": {"r²SCAN+rVV10": [4.1, 4.112], "r²SCAN": [4.079, 4.089], "PBEsol": [3.814, 3.829], "LDA": [3.964, 3.979], "HSE06": [4.043, 4.049]}, "agreement": "The methods agree on the sign of the defect's binding energy to the wall, and span 11% of the largest value. The methods agree on the sign of the barrier of the step through the defect, as the mean of its two directions, less the clean wall's, and span 6% of the largest value. The methods agree on the sign of the highest climb to pass the defect, in the harder direction, less the clean wall's barrier, and span 10% of the largest value.", "as_the_wall_passes": {"states": ["defect deep in A", "wall 4.4 Å below the defect", "top of band 1", "wall 1.8 Å below the defect", "top of band 2", "wall 0.9 Å above the defect", "top of band 3", "wall 3.5 Å above the defect", "defect deep in B"], "energies_eV": {"r²SCAN+rVV10": [0.0, 0.012, 3.838, 0.04, 3.29, -0.274, 3.826, -0.027, 0.0], "r²SCAN": [0.0, 0.012, 3.823, 0.046, 3.289, -0.266, 3.813, -0.028, 0.0], "PBEsol": [0.0, 0.011, 3.585, 0.03, 3.059, -0.245, 3.57, -0.023, 0.0], "LDA": [0.0, 0.011, 3.724, 0.03, 3.18, -0.255, 3.709, -0.024, 0.0], "HSE06": [0.0, 0.012, 3.792, 0.051, 3.281, -0.257, 3.786, -0.028, 0.0]}}, "in_r²SCAN+rVV10": {"clean_wall_energy_mJ_per_m2": 281, "single_domain": {"lattice_Å": {"a": 3.042, "c": 5.026}, "tensile_stress_GPa": {"a": -10.6, "c": 0.0}, "change_of_polarisation_as_the_wall_passes_by_Berry_phases_µC_per_cm2": 289.3}, "deep_in_A": {"a vacancy of N": {"distances_of_the_nearest_counter_ions_from_the_empty_site_Å": [1.89, 1.89, 1.89, 1.98, 3.17]}, "furthest_move_of_a_host_atom": "Al, by 0.09 Å"}, "deep_in_B": {"a vacancy of N": {"distances_of_the_nearest_counter_ions_from_the_empty_site_Å": [1.89, 1.89, 1.89, 1.97, 3.17]}, "furthest_move_of_a_host_atom": "Al, by 0.08 Å"}, "at_the_lowest_of_the_wall's_places": {"a vacancy of N": {"distances_of_the_nearest_counter_ions_from_the_empty_site_Å": [1.81, 1.83, 1.83, 2.14, 3.15]}, "furthest_move_of_a_host_atom": "Al, by 0.23 Å"}}, "from_the_last_filled_level_to_the_first_empty_one_on_the_k-mesh_deep_in_A_deep_in_B_and_at_the_lowest_place_eV": {"about": "The charged sheet bends the bands across this cell, which can narrow these by 1 eV or more, and in a squat cell its images can widen them. So they're neither the crystal's gap nor a lone defect's level.", "r²SCAN+rVV10": [4.02, 4.02, 4.14], "HSE06": [4.59, 4.59, 4.7], "with_the_walls_and_no_defect": {"r²SCAN+rVV10": 5.82, "HSE06": 6.58}}, "structure_in_r²SCAN+rVV10": {"about": "The atoms within 3.9 Å of the defect at the lowest of the wall's places, in Å from it.", "atoms": ["Al 0.078 0.000 1.808", "Al -0.620 -1.506 -0.824", "Al -0.620 1.506 -0.824", "Al 2.135 0.000 0.015", "N 1.967 0.000 1.814", "N 0.014 -1.502 -2.569", "N 0.014 1.502 -2.569", "N 0.002 -3.023 0.005", "N 0.002 3.023 0.005", "N -2.489 1.506 -0.834", "N -2.489 -1.506 -0.834", "N 2.534 -1.534 -0.853", "N 2.534 1.534 -0.853", "N -0.534 -1.508 2.662", "N -0.534 1.508 2.662", "Al -3.149 0.000 0.002", "Al -0.612 0.000 -3.484", "N -3.036 0.000 1.842", "Al 0.093 -3.046 1.859", "Al 0.093 3.046 1.859", "Al 1.902 -1.519 -2.619", "Al 1.902 1.519 -2.619", "Al 1.912 -3.050 0.003", "Al 1.912 3.050 0.003"]}, "run_times": ["r²SCAN+rVV10 relaxation of the unit cell in our DFT code, with starts or steps proposed by the learned potential PET-MAD, and its Berry phases, 2 runs (4 atoms): 26 to 32 s each on 8 vCPUs (AMD EPYC).", "r²SCAN+rVV10 relaxations and elastic bands of a clean wall in our DFT code, with starts or steps proposed by the learned potential PET-MAD (36 atoms): 352 s on 8 vCPUs (AMD EPYC).", "r²SCAN+rVV10 single points in our DFT code, with a search for lower electronic states (36 atoms): 25 s on 8 vCPUs (AMD EPYC).", "r²SCAN+rVV10 relaxations and elastic bands of the clean wall in the defect's cell, in our DFT code, with starts or steps proposed by the learned potential PET-MAD (216 atoms): 1,679 s on 16 vCPUs (AMD EPYC).", "r²SCAN+rVV10 relaxations of the defect with the wall at one place, in our DFT code, with starts or steps proposed by the learned potential PET-MAD, 6 runs (215 atoms): 106 to 465 s each on 16 vCPUs (AMD EPYC, Intel Xeon).", "r²SCAN+rVV10 relaxations in our DFT code, where the defect's forms at the wall's places differed, from each other's: 8 s on 16 vCPUs (AMD EPYC).", "r²SCAN+rVV10 elastic bands of one step of the wall, in our DFT code, with starts or steps proposed by the learned potential PET-MAD, 3 runs (215 atoms): 1,312 to 1,684 s each on 16 vCPUs (AMD EPYC, Intel Xeon).", "r²SCAN+rVV10 single points in our DFT code, with a search for lower electronic states, 2 runs (215 to 216 atoms): 135 to 6,930 s each on 16 vCPUs (AMD EPYC, Intel Xeon).", "r²SCAN relaxation of the unit cell in our DFT code, with starts or steps proposed by the learned potential PET-MAD, and its Berry phases, 2 runs (4 atoms): 22 to 27 s each on 8 vCPUs (AMD EPYC).", "r²SCAN single points in our DFT code, with a search for lower electronic states, 2 runs (215 to 216 atoms): 126 to 178 s each on 16 vCPUs (AMD EPYC).", "PBEsol relaxation of the unit cell in our DFT code, with starts or steps proposed by the learned potential PET-MAD, and its Berry phases, 2 runs (4 atoms): 20 to 27 s each on 8 vCPUs (AMD EPYC).", "PBEsol single points in our DFT code, with a search for lower electronic states, 2 runs (215 to 216 atoms): 75 to 207 s each on 16 vCPUs (AMD EPYC).", "LDA relaxation of the unit cell in our DFT code, with starts or steps proposed by the learned potential PET-MAD, and its Berry phases, 2 runs (4 atoms): 17 to 25 s each on 8 vCPUs (AMD EPYC).", "LDA single points in our DFT code, with a search for lower electronic states, 2 runs (215 to 216 atoms): 83 to 395 s each on 16 vCPUs (AMD EPYC, Intel Xeon).", "HSE06 relaxation of the unit cell in our DFT code, with starts or steps proposed by the learned potential PET-MAD, 2 runs (4 atoms): 19 to 24 s each on 8 vCPUs (AMD EPYC).", "HSE06 single points in our DFT code, with a search for lower electronic states (216 atoms): 1,929 s on 16 vCPUs (AMD EPYC).", "HSE06 single points in our DFT code, with a search for lower electronic states (215 atoms): 91 s on one H100."]}